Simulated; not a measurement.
{"formula": "Au3NbTe4", "space_group": "P-43m", "property": "lattice thermal conductivity", "of": {"temperature_K": 300}, "method": {"name": "the phonons' Boltzmann equation with three-phonon, four-phonon and isotope scattering, and wave-like tunnelling between branches, on forces from r²SCAN+rVV10", "program": "The DFT code, phono3py 4.13 and FourPhonon 1.3, with our own scripts for the force constants", "known_error": "In our test of r²SCAN near 300 K on 44 crystals that are bonded in three dimensions, it lay typically 13% above single crystals' measured values and 50% above polycrystals', and one in ten was off by a factor of 2."}, "notes": ["The crystal is taken as perfectly ordered, and any mixing of its elements on one kind of site, as in a solid solution, would usually lower the conductivity, and greatly if their masses differ widely.", "The conductivity is a mean over directions, for the perfect lattice as it is at 0 K, whether or not that survives to this temperature.", "The force constants were fitted to the forces in 78 randomly displaced supercells, with Born charges found by perturbation theory with r²SCAN.", "The strongest bonds set the cubic forces' share, which says little of a loosely held atom.", "The carriers' medians are weighted by the heat that each mode carries, and that of the free path needn't be the product of the other two. These medians follow whichever modes still carry the heat, so more scattering can raise them.", "Branches are counted from the lowest at each wavevector.", "The phonons' mesh has 1,331 wavevectors, and a listed mode's share of the heat is that of all its equivalent wavevectors together. The modes nearest Γ also stand for the longer waves that the mesh misses, so their shares, and those of the lowest frequencies, depend on the mesh. The four-phonon rates are sampled at random, so the lifetime and share of a mode that is scattered mostly that way can be far off.", "Tunnelling between branches is in the conductivity, and is left out of the shares of the heat and of the medians.", "Wavevectors q are in the reciprocal axes of the conventional cell.", "The values leave out spin–orbit coupling.", "The remaining notes are on the crystal's structure and ground state.", "Without spin–orbit coupling, a narrow gap in r²SCAN+rVV10 of a compound of Sb, Te, Hg or Tl can be too wide as well as too narrow."], "structure": {"cell": {"a": 6.209}, "sites": [["Au", "3c", 0, 0.5, 0.5], ["Nb", "1b", 0.5, 0.5, 0.5], ["Te", "4e", 0.2462, 0.2462, 0.2462]], "relaxed_in": "r²SCAN+rVV10", "starting_structure": "a calculated one from the Alexandria database"}, "values": {"conductivity_W_per_m_K": 2.8, "isotopically_pure_conductivity_W_per_m_K": 2.8, "conductivity_in_100_nm_grains_W_per_m_K": 1.2, "frequency_below_which_heat_is_carried_in_100_nm_grains_cm-1": {"50%": 24, "90%": 38}, "percent_of_heat_by_the_lowest_three_branches_in_100_nm_grains": 89, "lattice_thermal_diffusivity_mm2_per_s": 2.1, "isochoric_heat_capacity_MJ_per_m3_K": 1.34, "heat_carriers": {"median_free_path_nm": 160, "median_speed_km_per_s": 1.3, "median_lifetime_ps": 93, "percent_of_heat_capacity_that_carries_half_the_heat": 0.46}, "frequency_below_which_heat_is_carried_cm-1": {"50%": 18, "90%": 30}, "percent_of_heat_by_frequency_cm-1": {"0 to 10": 13, "10 to 15": 25, "15 to 20": 18, "20 to 25": 16, "25 to 30": 18, "30 to 35": 5, "35 to 40": 1, "over 40": 4}, "percent_of_heat_by_branch": {"1": 34, "2": 31, "3": 30, "4": 1, "5": 1, "6": 2, "7 to 24": 2}, "modes_that_carry_the_most_heat": [{"branch": 1, "at": "q = (1/11, 1/11, 0)", "equivalent_wavevectors": 12, "frequency_cm-1": 10, "speed_km_per_s": 1.4, "lifetime_ps": 450, "percent_of_heat": 8.1}, {"branch": 1, "at": "q = (1/11, 0, 0)", "equivalent_wavevectors": 6, "frequency_cm-1": 7, "speed_km_per_s": 1.4, "lifetime_ps": 640, "percent_of_heat": 6.3}, {"branch": 2, "at": "q = (1/11, 0, 0)", "equivalent_wavevectors": 6, "frequency_cm-1": 7, "speed_km_per_s": 1.4, "lifetime_ps": 640, "percent_of_heat": 6.3}, {"branch": 3, "at": "q = (1/11, 1/11, 0)", "equivalent_wavevectors": 12, "frequency_cm-1": 17, "speed_km_per_s": 2.3, "lifetime_ps": 130, "percent_of_heat": 6.2}, {"branch": 3, "at": "q = (1/11, 0, 0)", "equivalent_wavevectors": 6, "frequency_cm-1": 13, "speed_km_per_s": 2.6, "lifetime_ps": 170, "percent_of_heat": 5.8}, {"branch": 3, "at": "q = (2/11, 1/11, 0)", "equivalent_wavevectors": 24, "frequency_cm-1": 26, "speed_km_per_s": 2.0, "lifetime_ps": 80, "percent_of_heat": 4.5}, {"branch": 1, "at": "q = (2/11, 1/11, 0)", "equivalent_wavevectors": 24, "frequency_cm-1": 15, "speed_km_per_s": 1.2, "lifetime_ps": 180, "percent_of_heat": 3.9}, {"branch": 3, "at": "q = (1/11, 1/11, 1/11)", "equivalent_wavevectors": 8, "frequency_cm-1": 21, "speed_km_per_s": 2.3, "lifetime_ps": 130, "percent_of_heat": 3.6}], "heat_capacity_weighted_anharmonic_linewidth_percent_of_frequency": 2.7, "cubic_forces_at_classical_thermal_displacements_percent_of_harmonic": 22, "four_phonon_percent_of_heat_carrying_phonons_scattering": 21, "tunnelling_percent_of_conductivity": 2}, "ground_state": {"method": "r²SCAN+rVV10", "program": "dft", "energy_above_hull_meV_per_atom": 1, "magnetic_order": "none"}, "notes_on_the_results": {"notes": ["The conductivity would be 28% higher without four-phonon scattering, and 1% lower in the relaxation-time approximation.", "Our own correction for the longest sound waves, which phono3py's mesh samples poorly, gives 16% of the conductivity.", "The grains' walls are taken to scatter every phonon. The conductivity in grains includes 0.05 W/(m K) of tunnelling, which was calculated again with the walls' scattering added to the modes' widths.", "By the fitted force constants, the lowest optical mode at Γ is 35 cm⁻¹, with 74% of its kinetic energy on Au and 26% on Te; and the lowest mode of the waves that double the cell, at M, is 18 cm⁻¹, with 66% of its kinetic energy on Au and 34% on Te. Under 40 cm⁻¹ the fit can be off by tens of cm⁻¹, and can hide a weak instability. A mode can be low because its atoms are heavy, so these shares needn't show which atom is held most loosely.", "A separate calculation of its harmonic spectrum, by frozen waves, found no imaginary mode at its own wavevectors."]}, "run_times": {"this_property": ["Drawing of randomly displaced supercells: 1 s on 4 vCPUs (AMD EPYC).", "r²SCAN+rVV10 single point, 70 runs: from 7 s (32 atoms, 6 k-points) to 25 s (40 atoms, 18 k-points) on 16 vCPUs (AMD EPYC), summing to 16 min.", "r²SCAN+rVV10 single point, 12 runs (24 atoms): from 17 s to 26 s (both of those: 2×2×2 k-mesh) on 4 vCPUs (AMD EPYC), summing to 4.4 min.", "r²SCAN DFPT permittivity and Born charges with their ground state (8 atoms, 5×5×5 k-mesh, further k-points of its own for the field's response): 20 s on 16 vCPUs (AMD EPYC).", "phono3py and FourPhonon, phonon Boltzmann transport with three-phonon scattering and randomly sampled four-phonon processes, after a fit of force constants to given forces (8 atoms, 1,331 three-phonon q-points): 50 s on 16 vCPUs (Intel Xeon).", "Together these used 4.9 vCPU-hours."]}}